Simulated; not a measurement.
{"formula": "Ni3V2O8", "space_group": "Cmce", "property": "the elastic constants, and the bulk, shear and Young's moduli", "method": {"name": "small strains, starting from the crystal as relaxed in BLYP", "program": "our DFT code", "run_in": "BLYP", "as_run": ["Our DFT code strained the relaxed crystal, in BLYP."], "in_general": "The cell is strained slightly along each independent direction, its atoms are relaxed, and the elastic constants are read from the stresses, in the ground state's own method and magnetic order. The moduli are Hill's means for a dense polycrystal at 0 K. They say how a perfect crystal gives at first, and nothing of when it yields or breaks. Our DFT code, VASP or ABINIT gives the forces and stresses, and our own scripts fit the constants to them. Outside our DFT code they also relax the atoms, and they correct VASP's stress for its cutoff."}, "notes": ["Our DFT code strained the relaxed crystal, in BLYP."], "structure": {"cell": {"a": 6.015, "b": 11.609, "c": 8.35}, "sites": [["Ni", "4a", 0, 0, 0], ["Ni", "8e", 0.25, 0.1308, 0.25], ["V", "8f", 0, 0.1242, 0.6177], ["O", "8f", 0, -0.0013, 0.2446], ["O", "8f", 0, 0.2472, 0.2265], ["O", "16g", 0.233, 0.1173, 0.4969]], "relaxed_in": "BLYP", "starting_structure": "a measured one from the Crystallography Open Database"}, "values": {"bulk_modulus_in_GPa": 121, "shear_modulus_in_GPa": 60, "Young's_modulus_in_GPa": 154}, "notes_on_the_results": {"notes": ["Elastic constants in GPa (atoms relaxed under strains of about 1%, x along a and y in the plane of a and b, averaged over magnetic domains): C₁₁ = 188, C₁₂ = 73.6, C₁₃ = 83.0, C₂₂ = 212, C₂₃ = 85.6, C₃₃ = 203, C₄₄ = 59.4, C₅₅ = 67.7, C₆₆ = 53.4.", "A polycrystal, by Hill's mean: bulk modulus 121 GPa, shear modulus 59.9 GPa, Young's modulus 154 GPa, Poisson's ratio 0.29."]}, "run_times": {"this_calculation": ["Our DFT code, BLYP relaxation in a fixed cell for the elastic constants, 9 runs (26 atoms, 192 k-points, spin-polarised): from 38 s (4 steps) to 2.2 min (5 steps) on 16 vCPUs, summing to 11 min."]}}